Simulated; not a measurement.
{"formula": "MgIn2F4", "space_group": "C2/c", "property": "relaxed structure and formation energy", "method": {"name": "r²SCAN", "program": "dft", "known_error": "On oxides and halides in our tests, it missed measured formation enthalpies by 0.07 eV per atom and volumes by 1% on average. Its competing phases and elements may have used any of our builds. Put on one zero, their energies agreed within 0.13 meV per atom in nine of ten, but about one magnetic run in fifty ended in another state."}, "notes": ["A learned potential took the relaxation's first steps, and DFT finished it. No distortion of lower symmetry was looked for, except any that an order of spins or orbitals brings, so the crystal may be unstable against one.", "The hull is built from a list of measured and predicted phases of these elements, in the same method. Most of those were relaxed by a learned potential and then loosely by DFT, which in a few left the potential's cell as it was.", "A label such as F1 counts that element's sites, in the structure's order.", "The formation energy is relative to hcp Mg, tetragonal In and F₂ molecules.", "Our list of phases has no other structure of this formula, so none was compared.", "The gap of a halide in r²SCAN is typically 25 to 35% too narrow, by our tests."], "structure": {"cell": {"a": 10.373, "b": 8.504, "c": 5.287, "beta": 93.5}, "sites": [["Mg", "4e", 0, 0.0866, 0.25], ["In", "8f", 0.1584, 0.3557, 0.7373], ["F", "8f", 0.0975, 0.0869, 0.5864], ["F", "8f", 0.1333, 0.2325, 0.1263]], "relaxed_in": "r²SCAN", "before_relaxation": {"source": "a calculated one from the Alexandria database", "space_group": "P-1", "cell": {"a": 5.43, "b": 6.692, "c": 6.974, "alpha": 78.56, "beta": 87.85, "gamma": 87.8}, "sites": [["Mg", "2i", 0.2499, 0.0852, 0.4113], ["In", "2i", 0.239, 0.4785, 0.691], ["In", "2i", 0.263, 0.8065, 0.0023], ["F", "2i", 0.0804, 0.8138, 0.4908], ["F", "2i", 0.132, 0.1032, 0.1368], ["F", "2i", 0.3644, 0.3731, 0.3902], ["F", "2i", 0.4175, 0.0176, 0.6767]]}}, "values": {"formation_energy_eV_per_atom": -2.651, "energy_above_hull_meV_per_atom": 63, "cohesive_energy_eV_per_atom": 4.08, "band_gap_eV": 1.51, "gap_is_direct": false, "least_direct_gap_eV": 1.57, "density_g_per_cm3": 4.71, "volume_Å3_per_atom": 16.63, "magnetic_order": "none", "dimensions_of_bonding": 3, "is_polar": false, "nearest_neighbours_Å": {"Mg–F": 1.99, "In–F": 2.34}, "neighbours": {"Mg": "6 F (2 at 1.99, 2 at 2.00 and 2 at 2.01 Å) [MgF₆ octahedron, angles 82 to 103°]", "In": "3 F (1 at 2.34, 1 at 2.36 and 1 at 2.49 Å) [distorted InF₃ trigonal pyramid]", "F1": "2 Mg at 1.99 and 2.01 Å (98° apart) and 1 In at 2.49 Å", "F2": "1 Mg at 2.00 Å and 2 In at 2.34 and 2.36 Å"}, "shortest_distances_of_other_pairs_Å": {"Mg–Mg": 3.03, "In–In": 3.3, "Mg–In": 3.57}, "lowest_mixture_of_other_formulas": [{"formula": "InF2", "space_group": "C2/c", "share_of_atoms": 0.429, "formation_energy_eV_per_atom": -2.498, "structure_is_from": "Alexandria"}, {"formula": "MgF2", "space_group": "P4_2/mnm", "share_of_atoms": 0.429, "formation_energy_eV_per_atom": -3.835, "structure_is_from": "the Materials Project"}, {"formula": "In", "share_of_atoms": 0.143}], "energy_above_that_mixture_meV_per_atom": 63}, "notes_on_the_results": {"notes": ["The crystal's relaxation began in space group P-1 with 14 atoms in the primitive cell, and ended within 0.03 Å of the higher symmetry of space group C2/c.", "Through its 6 F, Mg shares edges with 2 Mg, and corners with 8 In. Through its 3 F, In shares an edge with 1 In, and corners with 4 Mg.", "No moments survive from a start with parallel spins.", "The band gap is indirect, from the zone-boundary point k = (1, 0, 0) to a point near k = (0.03, 0.57, −0.31). The least direct gap lies at the zone-boundary point k = (1, 0, 0). Here k is in the reciprocal axes of the conventional cell."]}, "run_times": {"relaxation_and_ground_state": ["The learned potential PET-MAD, first guess at the structure, which DFT may not use (14 atoms): 18 s on 4 vCPUs (Intel Xeon).", "r²SCAN single point (14 atoms, 48 k-points, spin-polarised): 9 s on 16 vCPUs (AMD EPYC).", "r²SCAN relaxation, 2 runs (14 atoms): 12 s (168 k-points, 2 steps) and 15 s (48 k-points, 8 steps) on 16 vCPUs (AMD EPYC).", "r²SCAN single point with band energies (14 atoms, 48 k-points, bands at 143 k-points): 25 s on 16 vCPUs (Intel Xeon).", "r²SCAN single point with band energies, 2 runs (14 atoms, 48 k-points): 17 s (bands at 30 k-points) and 18 s (bands at 37 k-points) on 4 vCPUs (AMD EPYC).", "Together these used 20 vCPU-minutes."]}}